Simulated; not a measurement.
{"formula": "As2Se2S", "space_group": "C2/m", "property": "point defect", "of": {"defect": "F on S's site"}, "method": {"name": "r²SCAN+rVV10 supercell at one k-point, searched from several starting structures in PBEsol, corrected for its size, and set against HSE06's band edges", "program": "VASP 6.6.1, with our DFT code for the band edges and the permittivity, and pydefect 0.10.1 for the correction", "known_error": "Twenty donors' levels were 0.15 eV from measured ones on average, but the seven deeper than 0.1 eV were 0.4 off and the worst 1.4; formation energies were 0.5 eV off for Schottky and Frenkel pairs, nearly all in halides, and a like calculation of neutral oxygen vacancies was 0.8 eV off."}, "notes": ["Charges from +1 to −1 were calculated, in a supercell of 50 atoms whose images lie 9.5 Å apart. There, at one mean-value k-point, away from Γ, VASP relaxed eleven defect structures with PBEsol, and then, with r²SCAN+rVV10, the best at each charge that the defect held. A relaxation stops, often at its first step in the second functional, once it is predicted to gain under 4 meV more in the first or 8 meV in the second, and that gain is counted. One that runs out of steps may have up to 50 meV left. The size correction (after Kumagai and Oba) uses a static permittivity of 11 to 180 by axis.", "Only the nearest neighbours are listed, so longer bonds may be left out."], "caution": "Some of these results are doubtful; see the notes after them.", "structure": {"cell": {"a": 13.73, "b": 3.672, "c": 9.455, "beta": 95.85}, "sites": [["As", "4i", 0.1076, 0, 0.4223], ["As", "4i", 0.2938, 0, 0.8689], ["Se", "4i", 0.2672, 0, 0.3302], ["Se", "4i", 0.4758, 0, 0.7204], ["S", "4i", 0.1431, 0, 0.9568]], "relaxed_in": "r²SCAN+rVV10", "starting_structure": "a calculated one, made by putting other elements into a structure from the Materials Project or the Crystallography Open Database and relaxing it with the learned potential PET-OMat"}, "values": {"host_band_gap_eV": 1.11, "stable_charges": [1, -1], "transition_levels": [{"charges": "+1/-1", "above_valence_band_eV": 0.74, "below_conduction_band_eV": 0.37}], "formation_energy_with_fermi_level_at_valence_band_top_eV": {"+1": -0.08, "0": 0.96, "-1": 1.4}, "formation_energy_with_fermi_level_in_mid_gap_eV": 0.48, "growth_for_these_energies": {"favours_the_defect": "most", "chemical_potentials_from_elements_at_0_K_eV": {"F": -3.05, "S": -0.28}, "in_equilibrium_with": ["the phases into which the crystal would decompose, in its place", "solid As₂Se₃ from the Materials Project", "solid As₂SeS₂ from our own calculations", "solid AsF₃ from the Materials Project", "solid As₄S₄ from the Materials Project"]}, "capture_of_a_carrier": {"charge_before": 0, "captures": "electron", "zero_phonon_line_eV": 0.67, "relaxation_energy_eV": 0.4, "mean_phonon_energy_meV": 19, "huang_rhys_factor": 21.3, "classical_barrier_to_nonradiative_capture_eV": 0.04, "emission_peak_if_radiative_eV": null, "emission_width_at_300_K_eV": null}}, "ground_state": {"method": "r²SCAN+rVV10", "program": "our DFT code", "energy_above_hull_meV_per_atom": 36, "magnetic_order": "none"}, "notes_on_the_results": {"notes": ["Aligned by the mean electrostatic potential, HSE06's valence-band top lies 0.15 eV below r²SCAN+rVV10's, and its conduction-band bottom 0.18 eV above r²SCAN+rVV10's, whose gap is 0.77 eV with the supercell's settings. Unless it is said below, a deep level stays put while those edges move, so its depth changes by that edge's shift.", "The level (+1/−1) takes more than one electron at once (negative U), and there the charge 0 lies 0.30 eV higher.", "At a charge of +1, it has 1 As at 1.84 Å, where S had 3 As at 2.31 to 2.56 Å (of which 2 As are now 2.77 Å away), and lies 0.5 Å off the site. At a charge of −1, it has 2 As at 1.84 to 2.72 Å, where S had 3 As at 2.31 to 2.56 Å (of which 1 As is now 2.83 Å away), and lies 0.6 Å off the site.", "These energies put the crystal 36 meV per atom above its competing phases of other formulas, so it is taken as level with them, which narrows the chemical potentials' range or fixes them.", "At a charge of 0 the defect can capture an electron from the conduction-band bottom, which frees 0.67 eV. The atoms then move, by 5.0 amu^½ Å in mass-weighted distance, and give 0.40 eV to phonons, so the emission peaks at 0.26 eV. Of that relaxation, 0.05 eV is the correction for the cell's size, mostly for the ions' polarisation beyond it. The motion and its forces are only those within the cell. By the forces that set off that motion, the phonons' mean energy is 19 meV, and so the Huang–Rhys factor is 21. That makes the band 0.21 eV wide at half its height in the cold, and 0.35 eV at 300 K. The two states' parabolas cross 0.04 eV up, which is the classical barrier to capture without light. Any error in HSE06's gap passes into these energies. This capture is at the level (0/−1), 0.44 eV above the valence-band top and 0.67 eV below the conduction-band bottom. That isn't among the levels above, since the state at a charge of 0 misses being stable by 0.30 eV where it comes nearest. In that state, with one unpaired electron and 71% of the atoms' spin on two Se and two As, it has 2 As at 1.84 to 2.73 Å, where S had 3 As at 2.31 to 2.56 Å (of which 1 As is now 2.84 Å away), and lies 0.5 Å off the site. Stiff modes rule the phonons' mean energy, so the Huang–Rhys factor is a lower bound. By these energies so much of what the capture frees goes to phonons that it would hardly give light, so its peak and width are only for information. In our tests in GaN, this method's emission peaks were 0.15 to 0.9 eV too low.", "At a charge of −1 at least one starting structure didn't settle, or rearranged the whole cell, and is left out.", "F₂ is taken as no richer than at 1000 K and 1 bar, and all else is at 0 K. With the Fermi level less than 0.08 eV above the valence-band top its energy is below zero, so it would form until it had pushed the Fermi level back.", "The remaining notes are on the crystal's structure and ground state.", "Another structure of this formula, one from our own calculations in space group P1, whose strongest bonds, judged by their lengths, form layers, lies 34 meV per atom below the crystal.", "At its size, the gap in r²SCAN+rVV10 is typically 20 to 40% too narrow, by our tests, and can be under half the real one."]}, "run_times": {"this_property": ["Our DFT code, r²SCAN single point, 2 runs (10 atoms): 9 s (40 k-points) and 16 s (160 k-points) on 4 vCPUs (AMD EPYC).", "Our DFT code, r²SCAN single point with band energies (10 atoms, 108 k-points, bands at 159 k-points): 14 s on 16 vCPUs (AMD EPYC).", "Our DFT code, r²SCAN single point with band energies, 4 runs (10 atoms): from 14 s (108 k-points, bands at 20 k-points) to 19 s (96 k-points, bands at 4 k-points) on 4 vCPUs (AMD EPYC), summing to 66 s.", "Our DFT code, HSE06 single point with band energies (10 atoms, 81 k-points, bands at 10 k-points): 3.9 min on 16 vCPUs (AMD EPYC).", "Our DFT code, r²SCAN DFPT Γ-point phonons, permittivity and Born charges with their ground state (10 atoms, 108 k-points, 525-point k-mesh for the density and further k-points of its own for the field's response): 4.3 min on 16 vCPUs (AMD EPYC).", "Our DFT code, r²SCAN DFPT Γ-point phonons with their ground state (10 atoms, 432 k-points): 2.0 min on 16 vCPUs (AMD EPYC).", "pydefect, finite-size charge corrections, 12 runs: 3 to 4 s each on 4 vCPUs (AMD EPYC), summing to 40 s.", "Its runs, timed or not, include those on the perfect crystal, and any on an element, but not those behind its hull of competing phases."]}}